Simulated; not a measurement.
{"formula": "SrY2Ag", "space_group": "P4mm", "property": "electric field gradients and quadrupole couplings", "method": {"name": "r²SCAN", "program": "dft", "known_error": "In our tests on 74 crystals, none a known magnet or with a U, 83 quadrupole couplings lay typically 10% from the measured ones, but small ones can be far off, and in four salts with nearly degenerate d orbitals Fe's Mössbauer splittings were mostly 1.6 to 3 times too large."}, "notes": ["The gradients are for atoms at rest. Vzz is the tensor's principal value of largest size. A coupling is the size of eQVzz/h, for the isotope's tabulated quadrupole moment Q (Stone, IAEA, INDC(NDS)-0833, 2021). A site's number counts its element's sites in the structure's order.", "The gradients are those of the magnetic state, whose order, uneven filling of the orbitals or slight distortion can give a site a gradient or an asymmetry that the structure's symmetry forbids. Where it makes a site's atoms differ, the largest is given. An NQR line leaves out the hyperfine field of that order, which would split it.", "The remaining notes are on the crystal's structure and ground state.", "r²SCAN can give a metal moments that are too large, or that the real one lacks, and can choose the wrong order."], "caution": "Some of these results are doubtful; see the notes after them.", "values": {"sites": {"Sr": {"Vzz_1e21_V_per_m2": -4.7, "asymmetry": 0.0, "Vzz_axis": "along c (towards a neighbouring Y)", "isotope": "87Sr", "quadrupole_coupling_size_MHz": 34.6, "highest_NQR_line_MHz": 5.77}, "Y1": {"Vzz_1e21_V_per_m2": 4.63, "asymmetry": 0.0}, "Y2": {"Vzz_1e21_V_per_m2": -0.42, "asymmetry": 0.0}, "Ag": {"Vzz_1e21_V_per_m2": -3.93, "asymmetry": 0.0}}}, "structure": {"cell": {"a": 3.744, "c": 9.287}, "sites": [["Sr", "1a", 0, 0, 0], ["Y", "1a", 0, 0, 0.4023], ["Y", "1b", 0.5, 0.5, 0.6579], ["Ag", "1b", 0.5, 0.5, 0.2375]], "relaxed_in": "r²SCAN", "starting_structure": "a calculated one from the Alexandria database"}, "ground_state": {"method": "r²SCAN", "program": "dft", "energy_above_hull_meV_per_atom": 85, "magnetic_order": "ferromagnetic"}, "notes_on_the_results": {"notes": ["At Y1, Y2 and Ag, a coarser mesh of k-points may change the gradient by up to a quarter, or by 0.04 × 10²¹ V/m² where it is small."]}, "run_times": {"this_property": ["r²SCAN single point with electric field gradients, 2 runs (4 atoms, spin-polarised): 4.3 min (2,904 k-points) and 9.4 min (7,744 k-points) on 16 vCPUs (AMD EPYC)."]}}